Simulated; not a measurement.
{"material": "La on InAlAs₂(001)", "family": "semiconductors under one contact", "design": {"semiconductor": "InAlAs2", "face": "(001)", "contact": "La"}, "name": "La on InAlAs₂(001)", "semiconductor": "InAlAs2", "semiconductor_face": "(001)", "contact": "La", "contact_structure": "fcc", "contact_space_group": "Fm-3m", "spin": "none, so any magnetic order is left out", "terminating_element": null, "segregated_element": null, "method": "Periodic cells of alternating semiconductor and contact, each with two interfaces and its own orientation of the contact, which takes the strain. The learned potential PET-MAD chose each cell's endings and arrangement. Our DFT code then relaxed all but the semiconductor's middle in r²SCAN (PAW, 480 eV). A barrier joins r²SCAN's Fermi level to the bulk's HSE06 band edges through the electrostatic potential in that middle, with spin–orbit coupling in the valence edge. It and the interface energy are means of the cell's two interfaces. The interface energy is against the bulk semiconductor and the strained contact, whose strain energy is the learned potential's, at the chemical potentials given, which are in the middle of any range that is left free, and against the pure element for any added atoms. That with no reservoir has each cell at the potentials that favour it least, of those that the two crystals allow with the difference between the two mixed elements held as given. A relaxation has settled once its forces are under 0.12 eV/Å and the next step promises under 0.03 eV, or once they are under 0.35 eV/Å and two steps have gained under 0.03 eV.", "check_against_measurements": {"summary": "The calculated electron barriers were compared with 84 published values, for cleanly laid metals and a few silicides on 16 semiconductors, and their difference between two semiconductors under one contact was 0.42 eV off (root mean square), or 0.38 eV without two partly finished cases. Diamond, SiC, GaN and ZnO were then set aside, as their barriers had been 0.6 to 1.2 eV off in separate checks of changing the contact, and on the other eleven it was 0.30 eV off, against 0.58 eV for predicting none, with barriers that were 0.16 eV too low on average, and nearly 0.4 eV on ZnS, ZnTe and CdTe. The difference between two contacts on one III–V crystal was worse than predicting none, and so was that between two nitrides or other such compounds on Si or Ge. On Ge, counting a later comparison, six of the seven contacts that were calculated under 0.35 eV measure 0.49 to 0.60. The ordered alloys, InAs, GaSb, AlSb, AlP, BP, BAs, BeTe, CdSe, the polar faces of CdS, compound contacts on any of these but Si and Ge, hole barriers, interface energies and the effect of changing the face are unchecked.", "properties": {"electron barrier": {"bar": "missed, with an error in a change of 0.42 eV, against a bar of 0.40 and 1.50 for predicting no change, once two partly finished cases are counted", "least_change_taken_as_resolved": "0.45 eV"}}, "failed": {"a barrier's change between two contacts on one III–V crystal": "an error in a change of 0.22 eV, against a bar of 0.40 and 0.17 for predicting no change", "a barrier's change between two nitrides or other such compounds on Si or Ge": "an error in a change of 0.36 eV, against a bar of 0.40 and 0.26 for predicting no change"}}, "notes": ["arsenic's chemical potential is against its layers as r²SCAN relaxed them, which lie much further apart than in grey arsenic", "every interface is clean and at 0 K; the search lets the outer 3 to 4 Å of each crystal mix, which for a reactive metal can take up most or all of the contact, as that may be only 11 Å thick", "the search is short and can miss the lowest arrangement, and the barriers have no image lowering or band bending", "the k-mesh is shifted to leave out the zone's centre, so states at a band's very edge aren't sampled; a negative barrier means that the Fermi level lies in the band, and its size is rough", "VASP supplied the band edges' small steps from the k-mesh to the true extrema, and the spin–orbit shift", "the two mixed elements' chemical potentials differ as the energies of formation of InAs and AlAs do, or as nearly as the contact allows", "InAlAs₂ is an ordered crystal, which stands for the alloy with equal parts"], "caution": "Some of these results are doubtful; see the notes after them.", "electron_barrier_eV": -0.01, "hole_barrier_eV": 1.37, "hse06_band_gap_eV": 1.36, "interface_energy_J_per_m2": -3.5, "interface_energy_with_no_reservoir_J_per_m2": -3.24, "values_are": "means over the cells", "cells_without_a_result": 0, "barrier_standard_error_eV": 0.17, "barrier_standard_error_is": "from the difference between a cell's two interfaces", "chemical_potentials_against_the_elements_eV": {"In": -0.37, "Al": -0.85, "As": -0.37, "La": 0.0}, "cells": [{"contact_face": "(100)", "contact_strains_percent": [-0.5, -0.5], "area_angstrom2": 69.1, "formula": "Al16As38In16La30", "electron_barrier_eV": -0.01, "hole_barrier_eV": 1.37, "interface_energy_J_per_m2": -3.5, "rough_electron_barriers_at_the_semiconductors_upper_and_lower_faces_from_the_field_in_its_middle_eV": [0.17, -0.18], "k_mesh": [4, 4, 1], "largest_force_eV_per_angstrom": 0.111, "relaxation_settled": true, "thickest_mixed_layer_angstrom": 8.0, "contact_atoms": 30, "contact_atoms_over_3.6_angstrom_from_the_semiconductors": 0, "structure_from_the_learned_potential": {"lattice_angstrom": [[8.311, 0.0, 0.0], [0.0, 8.311, 0.0], [3.28, 2.226, 40.615]], "species": ["As", "In", "La", "La", "La", "In", "La", "As", "As", "As", "La", "La", "La", "In", "La", "La", "La", "As", "As", "As", "As", "In", "Al", "Al", "Al", "Al", "As", "As", "As", "As", "In", "In", "In", "In", "As", "As", "As", "As", "Al", "Al", "Al", "Al", "As", "As", "As", "As", "In", "In", "In", "In", "As", "As", "As", "As", "Al", "Al", "Al", "Al", "As", "As", "As", "As", "In", "In", "In", "In", "As", "As", "As", "As", "Al", "La", "La", "Al", "Al", "Al", "As", "La", "As", "As", "La", "La", "La", "As", "As", "La", "La", "La", "La", "As", "La", "La", "La", "La", "La", "La", "La", "La", "La", "La"], "cartesian_positions_angstrom": [[4.171, 6.119, -17.7], [8.25, 7.231, -16.104], [2.994, 8.411, -15.702], [2.079, 4.682, -15.905], [5.937, 4.887, -15.559], [6.13, 0.18, -14.558], [4.348, 6.499, -12.338], [2.274, 8.598, -12.747], [6.453, 4.376, -12.724], [2.26, 4.465, -12.84], [8.443, 6.533, -12.798], [4.323, 2.347, -12.755], [8.584, 2.392, -13.601], [6.944, 9.268, -11.443], [6.346, 3.85, -9.788], [1.88, 8.434, -9.781], [2.047, 4.121, -9.835], [4.073, 6.217, -8.871], [8.472, 6.138, -8.572], [4.1, 2.086, -8.91], [8.353, 2.102, -8.55], [6.438, 7.068, -9.929], [-0.042, 0.011, -7.164], [0.044, 4.085, -7.088], [4.212, 8.344, -7.388], [4.124, 4.101, -7.312], [6.187, -0.008, -5.918], [6.19, 4.155, -5.945], [2.129, -0.004, -5.968], [2.141, 4.167, -5.876], [6.233, 6.233, -4.298], [6.233, 2.078, -4.298], [2.078, 6.233, -4.298], [2.078, 2.078, -4.298], [0.0, 6.233, -2.695], [0.0, 2.078, -2.695], [4.156, 6.233, -2.695], [4.156, 2.078, -2.695], [0.0, 0.0, -1.348], [0.0, 4.156, -1.348], [4.156, 8.311, -1.348], [4.156, 4.156, -1.348], [6.233, 0.0, 0.0], [6.233, 4.156, 0.0], [2.078, 0.0, 0.0], [2.078, 4.156, 0.0], [6.233, 6.233, 1.603], [6.233, 2.078, 1.603], [2.078, 6.233, 1.603], [2.078, 2.078, 1.603], [0.0, 6.233, 3.206], [0.0, 2.078, 3.206], [4.156, 6.233, 3.206], [4.156, 2.078, 3.206], [0.0, 0.0, 4.554], [0.0, 4.156, 4.554], [4.156, 8.311, 4.554], [4.156, 4.156, 4.554], [6.229, 0.071, 5.962], [6.217, 4.137, 5.934], [2.078, 0.006, 5.948], [2.089, 4.072, 5.85], [2.224, 6.151, 7.386], [6.213, 6.268, 7.458], [1.95, 2.083, 7.576], [6.188, 2.11, 7.637], [0.097, 5.921, 8.916], [4.003, 2.242, 9.25], [4.186, 6.267, 9.268], [8.207, 2.09, 9.528], [0.61, 7.995, 10.077], [2.192, 4.506, 10.755], [6.283, 4.379, 10.67], [3.296, 8.278, 10.464], [6.621, 1.298, 11.529], [4.103, 2.044, 11.81], [7.358, 7.199, 11.898], [1.356, 0.611, 13.072], [2.743, 6.046, 13.471], [7.262, 2.68, 13.57], [5.205, 7.917, 13.832], [-0.099, 5.398, 14.091], [4.381, 3.747, 14.512], [3.176, 1.17, 15.399], [7.835, 7.959, 15.993], [2.375, 6.813, 16.525], [0.682, 2.468, 16.401], [5.405, 1.157, 17.35], [6.441, 5.69, 17.332], [3.76, 4.16, 17.655], [4.47, 6.492, 19.814], [1.342, 4.678, 19.649], [6.383, 3.192, 19.522], [2.625, 1.756, 19.479], [8.071, 8.25, 19.506], [2.036, 7.322, 22.11], [6.838, 5.505, 22.105], [3.318, 4.195, 23.01], [0.649, 2.593, 22.686], [5.041, 1.257, 21.668]]}, "structure_relaxed_in_r2scan": {"lattice_angstrom": [[8.311, 0.0, 0.0], [0.0, 8.311, 0.0], [3.319, 2.127, 40.845]], "species": ["As", "In", "La", "La", "La", "In", "La", "As", "As", "As", "La", "La", "La", "In", "La", "La", "La", "As", "As", "As", "As", "In", "Al", "Al", "Al", "Al", "As", "As", "As", "As", "In", "In", "In", "In", "As", "As", "As", "As", "Al", "Al", "Al", "Al", "As", "As", "As", "As", "In", "In", "In", "In", "As", "As", "As", "As", "Al", "Al", "Al", "Al", "As", "As", "As", "As", "In", "In", "In", "In", "As", "As", "As", "As", "Al", "La", "La", "Al", "Al", "Al", "As", "La", "As", "As", "La", "La", "La", "As", "As", "La", "La", "La", "La", "As", "La", "La", "La", "La", "La", "La", "La", "La", "La", "La"], "cartesian_positions_angstrom": [[4.13, 6.118, -17.845], [8.288, 7.354, -16.158], [3.077, 8.343, -15.757], [2.082, 4.765, -15.929], [5.965, 4.911, -15.646], [6.122, 0.047, -14.533], [4.359, 6.397, -12.351], [2.34, 8.553, -12.817], [6.501, 4.316, -12.868], [2.247, 4.365, -12.884], [8.455, 6.515, -12.79], [4.39, 2.303, -12.732], [8.58, 2.298, -13.792], [7.069, 9.282, -11.398], [6.344, 3.837, -9.845], [1.878, 8.434, -9.886], [2.019, 4.108, -9.916], [4.068, 6.216, -8.866], [8.466, 6.138, -8.551], [4.084, 2.111, -8.85], [8.377, 2.117, -8.528], [6.463, 7.014, -10.042], [-0.033, 0.01, -7.18], [0.024, 4.1, -7.077], [4.198, 8.329, -7.395], [4.092, 4.129, -7.312], [6.188, -0.007, -5.916], [6.167, 4.155, -5.916], [2.125, -0.004, -5.934], [2.116, 4.168, -5.845], [6.233, 6.233, -4.298], [6.233, 2.078, -4.298], [2.078, 6.233, -4.298], [2.078, 2.078, -4.298], [0.0, 6.233, -2.695], [0.0, 2.078, -2.695], [4.156, 6.233, -2.695], [4.156, 2.078, -2.695], [0.0, 0.0, -1.348], [0.0, 4.156, -1.348], [4.156, 8.311, -1.348], [4.156, 4.156, -1.348], [6.233, 0.0, 0.0], [6.233, 4.156, 0.0], [2.078, 0.0, 0.0], [2.078, 4.156, 0.0], [6.233, 6.233, 1.603], [6.233, 2.078, 1.603], [2.078, 6.233, 1.603], [2.078, 2.078, 1.603], [0.0, 6.233, 3.206], [0.0, 2.078, 3.206], [4.156, 6.233, 3.206], [4.156, 2.078, 3.206], [0.0, 0.0, 4.554], [0.0, 4.156, 4.554], [4.156, 8.311, 4.554], [4.156, 4.156, 4.554], [6.226, 0.066, 5.944], [6.214, 4.14, 5.935], [2.082, 0.034, 5.925], [2.094, 4.083, 5.832], [2.234, 6.168, 7.376], [6.208, 6.277, 7.489], [1.887, 2.113, 7.596], [6.159, 2.097, 7.65], [0.111, 5.88, 8.884], [3.983, 2.233, 9.26], [4.163, 6.271, 9.259], [8.173, 2.039, 9.467], [0.537, 7.966, 10.049], [2.185, 4.429, 10.777], [6.305, 4.323, 10.715], [3.229, 8.309, 10.403], [6.534, 1.311, 11.556], [4.007, 2.026, 11.852], [7.309, 7.233, 11.89], [1.315, 0.621, 13.073], [2.779, 6.092, 13.416], [7.304, 2.731, 13.471], [5.249, 7.926, 13.928], [-0.036, 5.41, 14.099], [4.446, 3.783, 14.521], [3.17, 1.214, 15.349], [7.784, 8.065, 16.054], [2.322, 6.834, 16.545], [0.71, 2.558, 16.445], [5.277, 1.097, 17.447], [6.411, 5.657, 17.198], [3.591, 4.172, 17.657], [4.46, 6.424, 19.799], [1.322, 4.856, 19.741], [6.415, 3.413, 19.24], [2.694, 1.72, 19.609], [7.998, 8.281, 19.441], [2.052, 7.462, 22.154], [6.926, 5.377, 22.191], [3.416, 4.259, 22.986], [0.741, 2.479, 22.838], [5.032, 1.151, 21.784]]}}], "notes_on_the_results": {"notes": ["in cell 1 the two interfaces together are rich in the semiconductor's anions, as the search could choose among a face's endings and add atoms; a real contact with fewer to draw on could have another barrier", "in cell 1 none of the contact's atoms is clear of the semiconductor's, so the Fermi level is the reacted layer's, which needn't be a metal", "at electron barriers under 0.08 eV the Fermi level is inside r²SCAN's own conduction band, whose electrons may hold the barrier up", "in its cell the two crystals have mixed, so the interface isn't abrupt: the barrier there is that of the mixed layer found, and not of the contact's own crystal and face, and the interface energy includes the heat of that reaction, as far as this thin cell and short search let it go", "the search could add or remove atoms at the chemical potentials given, as if from a reservoir, and the interface energy includes what that gained; had the two crystals been their only source, with pure elements left over or the alloy's proportions shifted, the same cells would give −3.24 J/m², or less if those elements reacted in turn", "along (001) this ordered alloy is a stack of pure planes, and the search tried only three of each face's four endings, so which parent compound's layer meets the contact, and a surplus of up to a plane, may come from that limit or from only a slight preference"]}, "run_times": ["structure search with the learned potential PET-MAD (100 atoms): 270 s on 16 vCPUs (Intel Xeon).", "r²SCAN relaxation in our DFT code (100 atoms): 411 s on 16 vCPUs (Intel Xeon).", "r²SCAN single point in our DFT code (100 atoms): 981 s on 16 vCPUs (Intel Xeon)."]}